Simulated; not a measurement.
{"formula": "Ca2YAgAu2In3", "space_group": "Amm2", "property": "electric field gradients and quadrupole couplings", "method": {"name": "r²SCAN", "program": "dft", "known_error": "These runs use's own PAW data, which differ from the ground state's."}, "notes": ["The gradients are for atoms at rest. Vzz is the tensor's principal value of largest size. A coupling is the size of eQVzz/h, for the isotope's tabulated quadrupole moment Q (Stone, IAEA, INDC(NDS)-0833, 2021). A site's number counts its element's sites in the structure's order.", "Spin–orbit coupling is left out, which can move the gradients at and beside Au and In. In our tests it moved some heavy elements' by next to nothing, and Bi's in Bi₂Se₃ by over half."], "caution": "Some of these results are doubtful; see the notes after them.", "values": {"sites": {"Ca": {"Vzz_1e21_V_per_m2": 1.03, "asymmetry": 0.68, "isotope": "43Ca", "quadrupole_coupling_size_MHz": 1.02, "highest_NQR_line_MHz": 0.208}, "Y": {"Vzz_1e21_V_per_m2": 2.99, "asymmetry": 0.41}, "Ag": {"Vzz_1e21_V_per_m2": 3.94, "asymmetry": 0.54}, "Au": {"Vzz_1e21_V_per_m2": 32.8, "asymmetry": 0.15, "Vzz_axis": "along a", "isotope": "197Au", "quadrupole_coupling_size_MHz": 434, "highest_NQR_line_MHz": 218}, "In1": {"Vzz_1e21_V_per_m2": 3.62, "asymmetry": 0.71, "isotope": "115In", "quadrupole_coupling_size_MHz": 67.5, "highest_NQR_line_MHz": 10.8}, "In2": {"Vzz_1e21_V_per_m2": -8.54, "asymmetry": 0.07, "isotope": "115In", "quadrupole_coupling_size_MHz": 159, "highest_NQR_line_MHz": 26.6}}}, "structure": {"cell": {"a": 3.876, "b": 13.671, "c": 7.927}, "sites": [["Ca", "4d", 0, 0.2025, 0], ["Y", "2a", 0, 0, 0.3896], ["Ag", "2a", 0, 0, 0.7949], ["Au", "4e", 0.5, 0.1639, 0.3001], ["In", "2b", 0.5, 0, 0.0595], ["In", "4e", 0.5, 0.1329, 0.6657]], "relaxed_in": "r²SCAN", "starting_structure": "a calculated one from the Open Quantum Materials Database"}, "ground_state": {"method": "r²SCAN", "program": "dft", "energy_above_hull_meV_per_atom": 8, "magnetic_order": "none"}, "notes_on_the_results": {"notes": ["By Löwdin's projections in the DFT code, Au's d orbitals hold 9.62 electrons, and dxy + dx²−y² − (dxz + dyz)/2 − dz² is −0.02, with z along the axis of Vzz. These counts move charge from anions to cations, so they compare only between sites with like neighbours, and to about 0.03 electron. A positive imbalance makes Vzz more positive, but uneven p orbitals, which aren't counted, often outweigh it.", "The gradient at Au is less sure than the known error says. Those of linear gold(I) were 11 to 38% too small, and those of square-planar gold(III) up to 1.9 mm/s off, most of all where the measured one is near zero.", "At Ca, Y, Ag, In1 and In2, a coarser mesh of k-points may change the gradient by up to a quarter, or by 0.04 × 10²¹ V/m² where it is small."]}, "run_times": {"this_property": ["r²SCAN single point with electric field gradients (9 atoms, 1,872 k-points): 4.5 min on 4 vCPUs (Intel Xeon).", "r²SCAN single point with electric field gradients on a coarser k-mesh as a check (9 atoms, 864 k-points): 2.5 min on 4 vCPUs (Intel Xeon).", "r²SCAN single point (9 atoms, 420 k-points): 53 s on 4 vCPUs (AMD EPYC).", "Together these used 32 vCPU-minutes."]}}